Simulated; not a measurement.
{"formula": "C16H13FO2S", "space_group": "P-1", "property": "refractive index and optical absorption", "method": {"name": "r²SCAN+rVV10 by independent particles, moved to HSE06's gap, without excitons, local fields, phonons or spin–orbit coupling", "program": "dft", "known_error": "In our tests on three crystals of molecules or rare-gas atoms the refractive index was 6 to 9% too high, partly because their relaxed cells are denser than the measured ones."}, "notes": ["Local fields, which are strong in a molecule or a molecular ion, would lower the index most along its bonds, and can halve the birefringence, though they hardly changed a carbonate's.", "The onsets rest on HSE06's gap, which is too narrow in such crystals, and leave out excitons, which lower a real edge and so take back much of that error, or reverse it. In our two tests, that gap lay 0.3 and 0.4 eV above the measured edge of absorption.", "Coordinates of k are in the reciprocal axes of the conventional cell.", "The remaining notes are on the crystal's structure and ground state.", "In a crystal of molecules, the gap in r²SCAN+rVV10 was typically 35 to 45% narrower than by G₀W₀ in our tests."], "values": {"refractive_index_at_long_wavelengths": 1.87, "electronic_permittivity": 3.48, "refractive_index_at_589_nm": 1.95, "refractive_index_at_589_nm_by_polarisation": {"at 22° from a": 1.6, "at 35° from b": 1.94, "at 23° from c": 2.26}, "birefringence_at_long_wavelengths": 0.524, "birefringence_at_589_nm": 0.663, "abbe_number": 12, "onset_of_direct_absorption_at_1_per_μm_eV": 3.62, "onset_above_band_gap_eV": 0.11, "onset_of_direct_absorption_at_10_per_μm_eV": 3.75, "direct_absorption_at_589_nm_per_μm": 0, "efficiency_of_an_ideal_solar_cell_0.5_μm_thick_by_direct_absorption_percent": 0.9}, "structure": {"cell": {"a": 7.789, "b": 7.96, "c": 11.178, "alpha": 79.55, "beta": 83.98, "gamma": 68.35}, "sites": [["C", "2i", 0.0077, 0.2216, 0.0127], ["C", "2i", 0.022, 0.2026, 0.7891], ["C", "2i", 0.0448, 0.1888, 0.3333], ["C", "2i", 0.0415, 0.7275, 0.3276], ["C", "2i", 0.0636, 0.7069, 0.1129], ["C", "2i", 0.1946, 0.5655, 0.3493], ["C", "2i", 0.2168, 0.5447, 0.135], ["C", "2i", 0.252, 0.5657, 0.5737], ["C", "2i", 0.2613, 0.4908, 0.4705], ["C", "2i", 0.282, 0.4743, 0.2508], ["C", "2i", 0.3409, 0.4182, 0.6674], ["C", "2i", 0.3764, 0.4023, 0.7897], ["C", "2i", 0.4006, 0.2609, 0.6118], ["C", "2i", 0.4708, 0.9285, 0.208], ["C", "2i", 0.4708, 0.2279, 0.8472], ["C", "2i", 0.4934, 0.0869, 0.6704], ["H", "2i", 0.0183, 0.2974, 0.2551], ["H", "2i", 0.0333, 0.2028, 0.5975], ["H", "2i", 0.059, 0.3172, 0.043], ["H", "2i", 0.1014, 0.7944, 0.9213], ["H", "2i", 0.105, 0.0541, 0.3053], ["H", "2i", 0.1208, 0.0897, 0.0162], ["H", "2i", 0.1352, 0.2051, 0.3948], ["H", "2i", 0.1424, 0.0779, 0.8024], ["H", "2i", 0.2876, 0.4734, 0.0598], ["H", "2i", 0.3377, 0.5197, 0.836], ["H", "2i", 0.4037, 0.3511, 0.2661], ["H", "2i", 0.4001, 0.0601, 0.1549], ["H", "2i", 0.4687, 0.0318, 0.3747], ["O", "2i", 0.2871, 0.8202, 0.6786], ["O", "2i", 0.3509, 0.3047, 0.4931], ["S", "2i", 0.1714, 0.8, 0.5872], ["F", "2i", 0.4886, 0.7932, 0.0346]], "relaxed_in": "r²SCAN+rVV10", "starting_structure": "a measured one from the Crystallography Open Database"}, "ground_state": {"method": "r²SCAN+rVV10", "program": "dft", "energy_above_hull_meV_per_atom": 227, "magnetic_order": "none"}, "notes_on_the_results": {"notes": ["Every transition is moved up by 0.66 eV, which makes the least direct gap 3.54 eV, as in HSE06. The band gap in HSE06 is 3.51 eV, and without phonons nothing is absorbed between the two.", "The transition across r²SCAN+rVV10's least direct gap, at a point near k = (0.43, 0.3, 0.25), is weak: its Kane energy 2|p|²/m is 0.03 eV, as a mean over polarisations. The first transition at that point whose mean Kane energy is 1 eV or more lies 0.26 eV higher.", "Some polarisation reaches 1 per μm at 3.57 eV, and at 4.11 eV all of them do, a spread of 0.54 eV. The first polarisation lies at 48° from c and the last at 28° from a, 87° apart.", "Up to 11 eV, the mean ε₂, smoothed by 0.1 eV, has peaks of 8.6 at 3.9 eV, 1.6 at 4.4 eV, 3.8 at 6.2 eV and 1.5 at 6.9 eV.", "The remaining notes are on the crystal's structure and ground state.", "Its volume ends 5% smaller than in the measured structure from which it began. The calculation leaves out thermal and zero-point expansion."]}, "run_times": {"this_property": ["HSE06 single point with band energies (66 atoms, 18 k-points, bands at 7 k-points): 33 s on 32 vCPUs (Intel Xeon).", "r²SCAN+rVV10 single point with independent-particle optics (66 atoms, 32 k-points, 258 bands, k·p interpolation between the k-points): 59 s on 16 vCPUs (AMD EPYC).", "r²SCAN+rVV10 single point with independent-particle optics (66 atoms, 32 k-points, 1 k-point for the optics, 92 empty bands): 30 s on 16 vCPUs (AMD EPYC).", "Together these used 41 vCPU-minutes."]}}